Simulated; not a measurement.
{"formula": "NaAcCd2O4", "space_group": "I4/mmm", "property": "effective masses", "method": {"name": "r²SCAN without spin–orbit coupling or phonons, as the bare bands' conductivity masses, averaged over each edge's carriers at 300 K", "program": "The DFT code and BoltzTraP2 26.3.1"}, "notes": ["A carrier's mass is the harmonic mean over directions.", "The distance to the next band is the least at one k-point, among the states within 0.1 eV of the edge.", "Spin–orbit coupling on its heavy atoms can change the masses markedly.", "The remaining notes are on the crystal's structure and ground state.", "The gap of an oxide of Zn, Cd, In or tetravalent Sn in r²SCAN is often half the real one.", "With spin–orbit coupling a gap in r²SCAN is usually too narrow, so it needn't be nearer the real one than the gap without."], "caution": "Some of these results are doubtful; see the notes after them.", "structure": {"cell": {"a": 4.901, "c": 9.762}, "sites": [["Na", "2a", 0, 0, 0], ["Cd", "4d", 0, 0.5, 0.25], ["Ac", "2b", 0, 0, 0.5], ["O", "4c", 0, 0.5, 0], ["O", "4e", 0, 0, 0.2429]], "relaxed_in": "r²SCAN", "starting_structure": "a calculated one from the Alexandria database"}, "values": {"electron_mass_mₑ": 0.19, "electron_masses_by_direction_mₑ": {"in the ab plane": 0.19, "along c": 0.18}, "electron_density_of_states_mass_mₑ": 0.18, "effective_density_of_conduction_states_at_300_K_per_cm3": 1.9e+18, "conduction_bottom_at": "Γ", "distance_to_the_next_conduction_band_eV": 4.89, "hole_mass_mₑ": 0.73, "hole_masses_by_direction_mₑ": {"in the ab plane": 0.49, "along c": 18}, "hole_density_of_states_mass_mₑ": 4.8, "effective_density_of_valence_states_at_300_K_per_cm3": 2.7e+20, "valence_top_at": "Γ", "distance_to_the_next_valence_band_eV": 0.0}, "ground_state": {"method": "r²SCAN", "program": "dft", "energy_above_hull_meV_per_atom": 61, "magnetic_order": "none"}, "notes_on_the_results": {"notes": ["Two bands meet at the valence top, to within 5 meV.", "The gap of these bands, 0.26 eV, is well under HSE06's with spin–orbit coupling, 0.68, so a light band's mass is probably too light."], "on_the_method": {"known_error": "Spin–orbit coupling takes much of this crystal's gap, so these masses can be far off, which our tests don't cover."}}, "run_times": {"this_property": ["r²SCAN single point with band energies, 3 runs (8 atoms, 200 k-points): from 14 s (bands at 1 k-point) to 32 s (bands at 214 k-points) on 4 vCPUs (Intel Xeon), summing to 66 s.", "r²SCAN single point with band energies, 4 runs (8 atoms, 200 k-points): from 6 s (bands at 245 k-points) to 15 s (bands at 320 k-points) on 16 vCPUs, summing to 41 s.", "BoltzTraP2, band interpolation and Boltzmann transport (8 atoms, 3 bands, 732 irreducible k-points): 22 s on 4 vCPUs (AMD EPYC).", "Together these used 17 vCPU-minutes."]}}